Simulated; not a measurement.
{"formula": "AsP3", "space_group": "Cm", "property": "Pockels effect", "method": {"name": "r²SCAN perturbation theory for χ⁽²⁾, the Raman tensors and the Born charges, and r²SCAN+rVV10 finite displacements for the vibrations at Γ, in a clamped cell at 0 K and at low optical frequency", "program": "The DFT code, with our own scripts for combining those by Veithen, Gonze and Ghosez's formula", "known_error": "The error of these figures isn't known, since our tests against measurement counted no such run."}, "caution": "Some of these results are doubtful; see the notes after them.", "structure": {"cell": {"a": 10.798, "b": 3.388, "c": 4.524, "beta": 91.86}, "sites": [["As", "2a", 0, 0, 0], ["P", "2a", 0.209, 0, 0.1915], ["P", "2a", 0.5108, 0, 0.6492], ["P", "2a", 0.708, 0, 0.5155]], "relaxed_in": "r²SCAN+rVV10", "starting_structure": "a calculated one from the Alexandria database"}, "values": {"largest_r_pm_per_V": null, "largest_n3r_pm_per_V": null, "largest_n3r_over_the_permittivity_along_the_field_pm_per_V": null}, "ground_state": {"method": "r²SCAN+rVV10", "program": "dft", "energy_above_hull_meV_per_atom": 29, "magnetic_order": "none"}, "notes_on_the_results": {"notes": ["This run failed a check, so its figures are only in these notes, as calculated, and aren't given as values. In r²SCAN+rVV10 the gap is only 0.10 eV, under our limit of 0.3 eV, below which a response of third order may be far off. In r²SCAN+rVV10 the least direct gap is only 0.10 eV, under our limit of 0.7 eV, below which a response of third order depends strongly on the gap, and may not be converged. In r²SCAN+rVV10 the least direct gap is only 0.10 eV, under our limit of 0.3 eV, below which the response to a field may not be converged.", "The electrons' response keeps r²SCAN's own gap, which is about 0.3 eV on its k-mesh, though a mesh can miss the band edges. The cell is clamped, as above its acoustic resonances, so the part that a piezoelectric strain adds is left out.", "r in pm/V, with its electrons' and its ions' parts in brackets, and x along a, y along b and z normal to both: r₁₃ = −390 (−387, −2.75), r₅₁ = −170 (−171, +0.58), r₂₃ = −49.1 (−48.9, −0.17), r₄₂ = −29.0 (−29.0, +0.05), r₃₃ = −19.0 (−51.6, +32.6), r₃₁ = −9.61 (−0.87, −8.74), and the other independent entries are smaller.", "The largest coefficient for any polarisation of the light and direction of the field is 390 pm/V, for light polarised along a and a field along z. The clamped permittivity along that field is 23.6.", "Of that coefficient, taken as positive, the electrons give +387 pm/V and the ions +2.73. The ions' largest parts come from the vibrations at 121 cm⁻¹ (+2.85 pm/V, with its kinetic energy 70% on P and 30% on As), 302 cm⁻¹ (+0.43 pm/V, with 76% on P and 24% on As) and 193 cm⁻¹ (−0.39 pm/V, with 68% on P and 32% on As).", "The electrons' refractive index n at low frequency is 3.129 for light polarised at θ = 87° from z and φ = 0° from x; 3.634 along b; 4.722 along c (x lies along a, and z is normal to a and b). A field E changes the refractive index n by −n³rE/2.", "The product n³r reaches 14103 pm/V, for light polarised at θ = 42° from z and φ = 180° from x, and a field at θ = 41° from z and φ = 180° from x. There n is 3.848 and r is 248 pm/V, of which the electrons give +265 pm/V and the ions −17.0. The ions' largest part comes from the vibration at 121 cm⁻¹ (−17.8 pm/V, with its kinetic energy 70% on P and 30% on As).", "The ratio of n³r to the clamped permittivity along the field reaches 1125 pm/V, for light polarised at θ = 30° from z and φ = 0° from x, and a field at θ = 77° from z and φ = 0° from x. There n is 4.017, the clamped permittivity is 10.2, and r is 178 pm/V, of which the electrons give +177 pm/V and the ions +0.40. The ions' largest parts come from the vibrations at 121 cm⁻¹ (+1.78 pm/V, with its kinetic energy 70% on P and 30% on As) and 302 cm⁻¹ (−1.48 pm/V, with 76% on P and 24% on As).", "The remaining notes are on the crystal's structure and ground state.", "In r²SCAN+rVV10, a gap as narrow as this crystal's is often half the real one, or less."]}, "run_times": {"this_property": ["r²SCAN DFPT Raman tensors and χ⁽²⁾ with their ground state (4 atoms, 245 k-points, 2,156-point k-mesh for the density and further k-points of its own for the field's response): 8.6 min on 16 vCPUs (Intel Xeon).", "r²SCAN+rVV10 finite-difference Γ-point phonons with their ground state (4 atoms, 480 k-points): 63 s on 16 vCPUs (Intel Xeon).", "r²SCAN DFPT permittivity and Born charges with their ground state (4 atoms, 480 k-points, 2,205-point k-mesh for the density and further k-points of its own for the field's response): 51 s on 16 vCPUs (Intel Xeon).", "Together these used 2.8 vCPU-hours."]}}